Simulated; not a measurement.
{"formula": "RbAlVF6", "space_group": "Imma", "property": "refractive index and optical absorption", "method": {"name": "r²SCAN+U by independent particles, moved to HSE06's gap, without excitons, local fields, phonons or spin–orbit coupling", "program": "dft", "known_error": "We have no test on magnets, and in our tests on 54 other crystals with direct gaps over 1.2 eV, it missed the refractive index measured below the gap by 3% on average."}, "notes": ["In a magnet one shift for all transitions is crude, and those within an ion's own shell, which colour many such crystals, are missing.", "The onsets share the error of HSE06's gap. In our tests on 44 magnetic insulators of 3d metals, HSE06 missed the measured gap, mostly an edge of absorption, by 0.7 eV on average, and was usually too wide.", "The remaining notes are on the crystal's structure and ground state.", "In our tests on five chlorides and bromides, the gap in r²SCAN with a U was up to 1.5 eV too narrow. We have tested no fluoride, whose gap may be several eV too narrow.", "r²SCAN+U can choose the wrong magnetic order, or give one to a crystal that really has none."], "structure": {"cell": {"a": 7.102, "b": 7.259, "c": 9.996}, "sites": [["Rb", "4e", 0, 0.25, 0.6143], ["Al", "4c", 0.25, 0.25, 0.25], ["V", "4a", 0, 0, 0], ["F", "4e", 0, 0.25, 0.2835], ["F", "4e", 0, 0.25, 0.9021], ["F", "16j", 0.2237, 0.075, 0.1249]], "relaxed_in": "r²SCAN+U (U = 1 eV on V)", "starting_structure": "a calculated one from the Alexandria database"}, "values": {"refractive_index_at_long_wavelengths": 1.43, "electronic_permittivity": 2.06, "refractive_index_at_589_nm": 1.44, "refractive_index_at_589_nm_by_polarisation": {"along a": 1.44, "along b": 1.45, "along c": 1.44}, "birefringence_at_long_wavelengths": 0.012, "birefringence_at_589_nm": 0.014, "abbe_number": 88, "onset_of_direct_absorption_at_1_per_μm_eV": 5.55, "onset_above_band_gap_eV": 2.0, "onset_of_direct_absorption_at_10_per_μm_eV": 9.81, "direct_absorption_at_589_nm_per_μm": 0, "efficiency_of_an_ideal_solar_cell_0.5_μm_thick_by_direct_absorption_percent": 0.0}, "ground_state": {"method": "r²SCAN+U", "program": "dft", "energy_above_hull_meV_per_atom": 0, "magnetic_order": "antiferromagnetic"}, "notes_on_the_results": {"notes": ["Every transition is moved up by 0.93 eV, which makes the least direct gap 3.56 eV, as in HSE06. That is also its band gap, to within 0.02 eV.", "The transition across r²SCAN+U's least direct gap, at Γ, is forbidden or nearly so: its Kane energy 2|p|²/m is under 0.01 eV. No transition at that point up to 3.0 eV higher has a mean Kane energy of 1 eV.", "Direct absorption that is under 1 per μm, but can still matter in a thick piece, begins at the least direct gap of 3.56 eV.", "Some polarisation reaches 1 per μm at 5.14 eV, and at 6.75 eV all of them do, a spread of 1.61 eV. By axis, it is first reached at 6.75 eV along a, 5.14 eV along b and 5.86 eV along c. In between, the strongest absorption falls back to 0.78 per μm, at 5.28 eV."]}, "run_times": {"this_property": ["HSE06 single point with band energies (18 atoms, 3×3×3 k-mesh, bands at 5 k-points, spin-polarised): 34 s on 16 vCPUs (Intel Xeon).", "r²SCAN+U single point with independent-particle optics (18 atoms, 144 k-points, 72-point k-mesh for the optics, 132 bands, k·p interpolation between the k-points, spin-polarised): 76 s on 16 vCPUs (Intel Xeon).", "r²SCAN+U single point with independent-particle optics (18 atoms, 144 k-points, 1 k-point for the optics, 39 empty bands, spin-polarised): 52 s on 16 vCPUs (Intel Xeon).", "Together these used 43 vCPU-minutes."]}}